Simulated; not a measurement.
{"formula": "Ba4Al5", "space_group": "P6_3/mmc", "property": "surface energy and work function", "of": {"face": "(1 0 -1 1)", "terminations": ["Ba, with 3 Al at 0.49 Å beneath it as cut", "Ba, with Ba at 0.96 Å beneath it as cut"]}, "method": {"name": "r²SCAN on a slab", "program": "dft", "known_error": "In our r²SCAN tests on four faces of Fe and Ni, work functions were 0.25 to 1.0 eV too low, and Fe's mean surface energy matched measurement; other magnets' are untested."}, "notes": ["The slab was started in the crystal's magnetic order, and no other was tried at the face.", "The surface stress is rough: in our test on one face of a metal, it went from 0.8 to 1.9 N/m with the mesh and the thickness.", "The cut breaks 20.2 Ba–Al (3.52 to 3.75 Å), 7.9 Ba–Ba (3.75 to 4.36 Å) and 3.5 Al–Al (2.90 Å) bonds per nm², for the two new faces together.", "The slab's two sides differ, so its energy and stress are their means, and any pair of numbers is in the order of the terminations.", "The slab is bare and stoichiometric. A learned potential (PET-OMat) chose its cut and starting positions, from which r²SCAN relaxed it, with its middle held. A reconstruction may have been missed, and no other thickness was tried."], "caution": "The crystal's structure or ground state is in some doubt; see the notes after the results.", "values": {"mean_surface_energy_J_per_m2": 0.59, "work_function_eV": [2.54, 2.19], "mean_tensile_surface_stress_averaged_over_directions_N_per_m": 0.8, "outer_atoms_move_out_from_slab_middle_A": [{"Ba": 0.13}, {"Ba": 0.16}]}, "structure": {"cell": {"a": 6.097, "c": 17.937}, "sites": [["Ba", "4e", 0, 0, 0.1432], ["Ba", "4f", "1/3", "2/3", 0.0719], ["Al", "4f", "1/3", "2/3", 0.6374], ["Al", "6h", 0.4918, 0.9836, 0.25]], "relaxed_in": "r²SCAN", "starting_structure": "a calculated one from the Materials Project", "slab": {"atoms": 54, "thickness_A": 15.2, "surface_cell": {"a": 6.1, "b": 18.94, "gamma": 80.7}}}, "ground_state": {"method": "r²SCAN", "program": "dft", "energy_above_hull_meV_per_atom": 0, "magnetic_order": "ferromagnetic", "kind_of_order_is_decided_in_this_method": false}, "notes_on_the_results": {"notes": ["Another cut of this face gives 0.65 J/m².", "The remaining notes are on the crystal's structure and ground state.", "The magnetic order is undecided, since a rougher run with opposed spins, which are slight within the atomic spheres, ended near or below parallel spins and wasn't followed up. DFT often gives a metal weak moments that the real one lacks, so this one's may not be real."]}, "run_times": {"this_property": ["The learned potential PET-OMat, first guess at the structure, which DFT may not use (18 atoms): 9 s on 4 vCPUs (AMD EPYC).", "The learned potential PET-OMat, screening and relaxations of candidate slabs, 4 runs: from 58 s (at most 96 atoms, 1 face) to 4.4 min (at most 96 atoms, 13 faces) on 16 vCPUs (Intel Xeon), summing to 8.3 min.", "r²SCAN relaxation in a fixed cell, 5 runs (spin-polarised, cell with vacuum): from 49 s (18 atoms, 36 k-points, 9 steps) to 7.2 min (54 atoms, 12 k-points, 5 steps) on 16 vCPUs (AMD EPYC), summing to 20 min.", "r²SCAN single point, 8 runs: from 11 s (18 atoms, 324 k-points) to 11 min (54 atoms, 27 k-points, spin-polarised, cell with vacuum) on 16 vCPUs (AMD EPYC), summing to 23 min.", "Together these used 14 vCPU-hours.", "These runs were for 4 cuts of its faces together."]}}